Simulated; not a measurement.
{"formula": "Yb2Sn", "space_group": "P6_3/mmc", "property": "shifts of the vibrations at Γ with pressure", "method": {"name": "harmonic modes at Γ, from force constants by perturbation theory in r²SCAN, in cells with 2% less and more volume, with the shape and atoms relaxed", "program": "The DFT code, with our own scripts for the modes and their slopes", "known_error": "In our only test on a metal, Sb, the slope was nearly twice the measured one, while in 14 insulators without moments, half of 62 measured slopes, all under 10 cm⁻¹ per GPa, were met within 0.4."}, "notes": ["A Grüneisen parameter is −d ln ν/d ln V, and a slope is that times the frequency over the bulk modulus, both at zero pressure and 0 K.", "In our tests, two codes' Grüneisen parameters differed by up to 0.15 for lines above 170 cm⁻¹, and mostly by up to 0.4 for those from 90 to 150, and none under 90 was compared. For a line near 90 cm⁻¹ that pressure softens fast, they were −5.9 and −4.4.", "In our tests on 20 non-magnetic metals in r²SCAN, 1.5 times the k-points along each axis changed the highest line's Grüneisen parameter by 3% or less in 18, and by 10 and 14% in the other two.", "The k-points can move a metal's low modes far: in our tests a denser mesh raised one by half in one metal, and made a large imaginary one real in another.", "The values leave out spin–orbit coupling.", "The remaining notes are on the crystal's structure and ground state.", "r²SCAN binds trivalent Yb too weakly, by about 0.6 eV for each Yb atom beyond its usual error, and divalent YbCl₂ by 0.4, in our tests against measurement. It also puts Yb's filled 4f levels too high, which narrows the gap of a compound of divalent Yb or closes it."], "caution": "Some of these results are doubtful; see the notes after them.", "structure": {"cell": {"a": 5.323, "c": 6.847}, "sites": [["Yb", "2a", 0, 0, 0], ["Yb", "2c", "1/3", "2/3", 0.25], ["Sn", "2d", "1/3", "2/3", 0.75]], "relaxed_in": "r²SCAN", "starting_structure": "a measured one from the Crystallography Open Database"}, "values": {"highest_mode_slope_cm-1_per_GPa": 4.2, "highest_mode_gruneisen_parameter": 1.3, "least_gruneisen_parameter_of_modes_from_50_cm-1": 0.9, "modes": [{"frequency_cm-1": 52, "symmetry": "B1g", "allowed_in": "neither Raman nor infrared", "gruneisen_parameter": 0.9, "slope_cm-1_per_GPa": 1.1, "kinetic_energy_and_motion": "Yb 87%"}, {"frequency_cm-1": 64, "symmetry": "E2u", "allowed_in": "neither Raman nor infrared", "gruneisen_parameter": 1.4, "slope_cm-1_per_GPa": 2.0, "kinetic_energy_and_motion": "Yb 100%"}, {"frequency_cm-1": 67, "symmetry": "E2g", "allowed_in": "Raman", "gruneisen_parameter": 1.1, "slope_cm-1_per_GPa": 1.7, "kinetic_energy_and_motion": "Yb 67%, Sn 33%"}, {"frequency_cm-1": 72, "symmetry": "A2u", "allowed_in": "infrared", "gruneisen_parameter": 1.6, "slope_cm-1_per_GPa": 2.7, "kinetic_energy_and_motion": "Yb 90%"}, {"frequency_cm-1": 80, "symmetry": "A2u", "allowed_in": "infrared", "gruneisen_parameter": 2.2, "slope_cm-1_per_GPa": 4.0, "kinetic_energy_and_motion": "Sn 65%, Yb 35%"}, {"frequency_cm-1": 85, "symmetry": "E1u", "allowed_in": "infrared", "gruneisen_parameter": 1.5, "slope_cm-1_per_GPa": 2.8, "kinetic_energy_and_motion": "Yb 84%, Sn 16%"}, {"frequency_cm-1": 97, "symmetry": "B1g", "allowed_in": "neither Raman nor infrared", "gruneisen_parameter": 2.2, "slope_cm-1_per_GPa": 4.9, "kinetic_energy_and_motion": "Sn 87%"}, {"frequency_cm-1": 110, "symmetry": "B2u", "allowed_in": "neither Raman nor infrared", "gruneisen_parameter": 1.2, "slope_cm-1_per_GPa": 2.9, "kinetic_energy_and_motion": "Yb 100%"}, {"frequency_cm-1": 137, "symmetry": "E2g", "allowed_in": "Raman", "gruneisen_parameter": 1.4, "slope_cm-1_per_GPa": 4.3, "kinetic_energy_and_motion": "Sn 67%, Yb 33%"}, {"frequency_cm-1": 137, "symmetry": "E1u", "allowed_in": "infrared", "gruneisen_parameter": 1.3, "slope_cm-1_per_GPa": 4.2, "kinetic_energy_and_motion": "Sn 59%, Yb 41%"}], "bulk_modulus_GPa": 44, "percent_change_of_axes_for_1_percent_of_volume": {"a": 0.27, "c": 0.45}}, "ground_state": {"method": "r²SCAN", "program": "dft", "energy_above_hull_meV_per_atom": 0, "magnetic_order": "none"}, "notes_on_the_results": {"notes": ["If it's really a metal, free electrons largely hide the infrared lines.", "A separate calculation of its harmonic spectrum, by frozen waves, found no imaginary mode at its own wavevectors.", "The remaining notes are on the crystal's structure and ground state.", "One compound that might be among its lowest competing phases, Yb₅Sn₃ (from the Materials Project, space group P6_3/mcm, with 16 atoms in its primitive cell), went uncalculated, so the energy above the hull may be too low.", "Learned potentials relaxed some other structures of this formula and put them higher, and DFT didn't calculate them, so one may still be lower.", "Spin–orbit coupling takes the ground state's density of states at the Fermi level from 0.73 to 7.49 per eV per atom. So large a change may come from a sharp peak, and is then unreliable."]}, "run_times": {"this_property": ["r²SCAN relaxation in a fixed cell, 5 runs (6 atoms, 800 k-points, 1 step): 4 to 15 s each on 16 vCPUs, summing to 46 s.", "r²SCAN DFPT Γ-point phonons with their ground state, 3 runs (6 atoms, 800 k-points): 4.5 to 12 min each on 16 vCPUs, summing to 21 min.", "Together these used 5.8 vCPU-hours."]}}